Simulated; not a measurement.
{"formula": "Mg2Sn2AsP3", "space_group": "C2", "property": "phonon spectrum", "method": {"name": "harmonic phonons by finite displacements in r²SCAN+rVV10", "program": "The DFT code for the forces and phonopy 4.13 for the dynamical matrices, with our own scripts for the force constants, their interpolation and the sums", "known_error": "In our tests of r²SCAN on insulators without moments, the highest optical frequency at Γ, without any longitudinal shift, was typically 1.3% from the measured one (91 crystals) and the entropy at 298 K 1.2% (62), with nine in ten within about 6 and 4%, but one soft polar mode was 30% too low. Those tests had phonopy's usual interpolation, and not this one, which hasn't been tested against measurement. It's least sure for the softest sound waves, which it can make too stiff or too soft, and so for the displacements, above all in layers, chains or molecules."}, "notes": ["The force constants are from frozen waves at 6 distinct wavevectors, on a superlattice that is at least 11 Å across.", "The LO–TO splitting is from Born charges and ε∞ found by perturbation theory with r²SCAN.", "The optical frequencies at Γ are without the shift of the longitudinal modes.", "The sums over the modes are given whether or not the crystal survives to each temperature, and leave out anharmonicity and thermal expansion.", "An instability between the calculated wavevectors could be missed, as could a weak one to a uniform strain.", "The Debye temperature is that of a Debye spectrum with the same mean frequency, and can lie far from the usual one, which rests on the sound waves.", "Wavevectors q are in the reciprocal axes of the conventional cell.", "The values leave out spin–orbit coupling.", "The remaining notes are on the crystal's structure and ground state.", "The gap in r²SCAN+rVV10 is typically 20 to 30% too narrow, by our tests."], "values": {"has_imaginary_modes": false, "highest_frequency_cm-1": 385, "optical_frequencies_at_gamma_cm-1": [81, 81, 105, 111, 120, 128, 209, 223, 235, 242, 247, 263, 312, 317, 323, 326, 332, 342, 345, 355, 362], "highest_longitudinal_frequency_at_gamma_cm-1": 385, "frequencies_at_zone_boundary_cm-1": {"q = (1, 0, 1/2)": [53, 67, 78, 91, 94, 96, 120, 129, 132, 182, 216, 218, 234, 244, 282, 304, 316, 329, 332, 339, 350, 351, 353, 369], "q = (1/2, 1/2, 1/2)": [54, 57, 58, 63, 77, 86, 108, 118, 173, 188, 212, 225, 246, 271, 274, 314, 322, 328, 330, 331, 341, 344, 355, 359], "q = (1/2, 1/2, 0)": [54, 69, 76, 87, 93, 100, 118, 129, 146, 180, 196, 220, 235, 259, 274, 310, 317, 330, 331, 333, 350, 354, 359, 364], "q = (0, 0, 1/2)": [58, 67, 76, 84, 90, 101, 122, 132, 146, 178, 201, 209, 239, 263, 267, 312, 319, 330, 331, 340, 348, 352, 355, 363], "q = (1, 0, 0)": [60, 65, 67, 76, 79, 87, 89, 100, 142, 153, 229, 229, 260, 277, 278, 322, 322, 326, 333, 337, 338, 346, 359, 360]}, "dispersion_cm-1": {"(ζ, 0, 0)": {"ζ = 0": [0, 0, 0, 81, 81, 106, 111, 121, 128, 209, 225, 235, 243, 247, 263, 314, 317, 324, 326, 342, 344, 345, 362, 373], "ζ = 1/4*": [21, 21, 34, 80, 81, 102, 109, 118, 123, 210, 225, 230, 240, 257, 266, 315, 318, 326, 326, 341, 344, 345, 361, 372], "ζ = 1/2*": [40, 40, 65, 79, 81, 93, 102, 112, 115, 200, 223, 228, 249, 265, 273, 317, 320, 326, 330, 340, 342, 345, 358, 368], "ζ = 3/4*": [54, 56, 73, 77, 83, 84, 94, 103, 122, 175, 227, 229, 257, 273, 277, 319, 323, 326, 333, 338, 339, 346, 357, 364], "ζ = 1": [60, 65, 67, 76, 79, 87, 89, 100, 142, 153, 229, 229, 260, 277, 278, 322, 322, 326, 333, 337, 338, 346, 359, 360]}, "(0, ζ, 0)": {"ζ = 0": [0, 0, 0, 81, 81, 105, 111, 120, 129, 210, 223, 235, 242, 247, 265, 312, 322, 323, 328, 332, 345, 355, 356, 382], "ζ = 1/4*": [39, 40, 59, 85, 93, 98, 103, 124, 135, 202, 214, 225, 244, 250, 267, 311, 319, 326, 331, 332, 349, 354, 354, 377], "ζ = 1/2*": [61, 65, 68, 78, 101, 103, 120, 121, 150, 183, 190, 224, 236, 259, 274, 310, 318, 330, 332, 332, 349, 354, 357, 365], "ζ = 3/4*": [63, 67, 68, 82, 85, 96, 104, 107, 153, 159, 211, 227, 247, 271, 278, 316, 324, 330, 333, 336, 345, 351, 355, 357], "ζ = 1": [60, 65, 67, 76, 79, 87, 89, 100, 142, 153, 229, 229, 260, 277, 278, 322, 322, 326, 333, 337, 338, 346, 359, 360]}, "(0, 0, ζ)": {"ζ = 0": [0, 0, 0, 81, 81, 105, 111, 121, 128, 209, 227, 235, 242, 247, 263, 313, 317, 326, 326, 332, 342, 349, 362, 385], "ζ = 1/8*": [20, 25, 38, 83, 84, 102, 109, 119, 130, 209, 225, 232, 236, 254, 264, 313, 319, 323, 329, 332, 343, 349, 361, 382], "ζ = 1/4*": [38, 46, 66, 85, 88, 98, 109, 122, 131, 206, 212, 221, 238, 261, 264, 312, 321, 324, 330, 335, 344, 350, 359, 375], "ζ = 3/8*": [52, 61, 75, 85, 90, 100, 120, 130, 133, 192, 202, 213, 239, 264, 266, 312, 320, 329, 330, 338, 345, 352, 357, 367], "ζ = 1/2": [58, 67, 76, 84, 90, 101, 122, 132, 146, 178, 201, 209, 239, 263, 267, 312, 319, 330, 331, 340, 348, 352, 355, 363]}}, "density_of_states": {"bin_width_cm-1": 20, "percent_of_modes": [0, 1, 5, 9, 10, 6, 4, 2, 2, 3, 5, 5, 4, 7, 0, 6, 15, 14, 3, 0]}, "mean_frequency_cm-1": 219, "mean_frequency_by_element_cm-1": {"Mg": 247, "Sn": 135, "As": 164, "P": 274}, "debye_temperature_of_the_mean_frequency_K": 420, "widest_gap_cm-1": 22, "branch_groups": [{"branches": 15, "range_cm-1": [0, 282], "kinetic_energy_percent": {"Sn": 36, "Mg": 24, "P": 20, "As": 19}}, {"branches": 9, "range_cm-1": [304, 385], "kinetic_energy_percent": {"P": 66, "Mg": 27}}], "zero_point_energy_meV_per_atom": 40.7, "vibrational_free_energy_meV_per_atom": {"50 K": 40, "100 K": 37, "200 K": 21, "298 K": -5, "600 K": -125, "1000 K": -344}, "vibrational_entropy_J_per_K_mol_atoms": {"50 K": 3.4, "100 K": 9.6, "200 K": 21.0, "298 K": 29.4, "600 K": 45.8, "1000 K": 58.3}, "isochoric_heat_capacity_J_per_K_mol_atoms": {"50 K": 6.0, "100 K": 12.5, "200 K": 19.8, "298 K": 22.3, "600 K": 24.2, "1000 K": 24.7}, "isochoric_specific_heat_at_298_K_J_per_g_K": 0.394, "mean_on_site_force_constant_N_per_m": {"Mg": 101, "Sn": 183, "As": 148, "P": 155}, "rms_displacement_along_one_axis_at_298_K_Å": {"Mg": 0.114, "Sn": 0.098, "As": 0.102, "P": 0.1}, "rms_displacement_along_one_axis_at_0_K_Å": {"Mg": 0.061, "Sn": 0.039, "As": 0.044, "P": 0.052}, "rms_displacement_by_axis_at_298_K_Å": {"Mg": {"a": 0.117, "b": 0.112, "c": 0.112}, "Sn": {"a": 0.095, "b": 0.1, "c": 0.099}, "As": {"a": 0.106, "b": 0.1, "c": 0.101}, "P": {"a": 0.1, "b": 0.1, "c": 0.099}}}, "structure": {"cell": {"a": 12.981, "b": 5.911, "c": 5.949, "beta": 117.08}, "sites": [["Mg", "4c", 0.129, 0, 0.871], ["Sn", "4c", 0.1257, 0.4899, 0.3791], ["As", "2a", 0, 0.7481, 0], ["P", "2b", 0, 0.2456, 0.5], ["P", "4c", 0.2496, 0.2421, 0.2555]], "relaxed_in": "r²SCAN+rVV10", "starting_structure": "a calculated one from the Open Quantum Materials Database"}, "ground_state": {"method": "r²SCAN+rVV10", "program": "dft", "energy_above_hull_meV_per_atom": 2, "magnetic_order": "none"}, "notes_on_the_results": {"notes": ["For the interpolation, each force constant, apart from the dipoles' part, which is summed by Ewald's method, is shared among its pair's periodic images, with weights that fall as the seventh power of their distance, and the shares are then adjusted to meet Born and Huang's conditions of rotational invariance and zero stress. That leaves the modes at the superlattice's own wavevectors as they were calculated.", "The zone's boundary is listed only where a wave doubles the cell. The softest mode there has 61% of its kinetic energy on Sn and 25% on As. As moves furthest.", "The dispersion's lines are in the reciprocal axes of the conventional cell, and run from Γ up to the wave that doubles the primitive cell. A point with * is interpolated, which is least sure for the lowest branches, and can make a real mode imaginary, or an imaginary one real. At ζ = 0 the longitudinal modes have their shift for that direction."]}, "run_times": {"this_property": ["r²SCAN+rVV10 single point, 27 runs (8 atoms, 128 k-points): 22 to 35 s each on 4 vCPUs (AMD EPYC), summing to 12 min.", "r²SCAN+rVV10 single point, 87 runs (16 atoms, 64 k-points): 10 to 23 s each on 16 vCPUs (AMD EPYC), summing to 21 min.", "r²SCAN DFPT permittivity and Born charges with their ground state (8 atoms, 75 k-points, 7×7×7 k-mesh for the density and further k-points of its own for the field's response): 63 s on 16 vCPUs (AMD EPYC).", "phonopy, phonon spectrum and thermal properties from given force constants (8 atoms): 4 s on 4 vCPUs (AMD EPYC).", "phonopy, phonon spectrum and thermal properties from given force constants (8 atoms): 17 s on 1 vCPU (Intel Xeon).", "phonopy, phonon density of states from given force constants (8 atoms): 7 s on 1 vCPU (Intel Xeon).", "phonopy, phonon dispersion from given force constants (8 atoms): 1 s on 1 vCPU (Intel Xeon).", "Together these used 6.7 vCPU-hours."]}}